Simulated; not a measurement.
{"formula": "Mn2Fe3W(PO4)6", "space_group": "R3", "property": "effective masses", "method": {"name": "r²SCAN+U without spin–orbit coupling or phonons, as the bare bands' conductivity masses, averaged over each edge's carriers at 300 K", "program": "The DFT code and BoltzTraP2 26.3.1"}, "notes": ["A carrier's mass is the harmonic mean over directions.", "The distance to the next band is the least at one k-point, among the states within 0.1 eV of the edge.", "A density-of-states mass is that of one band with both spins which would hold as many carriers.", "Spin–orbit coupling on its heavy atoms can change the masses markedly.", "The moments are held in their order, which a real crystal may have lost at 300 K. Another order, even of nearly the same energy, can halve or double a heavy mass.", "Values are capped at 50 mₑ. A heavier mass is only rough, and the interpolation's noise can make it far too light.", "These masses can depend strongly on the U, and with the same U two codes differed by a quarter in one of our tests. Real carriers in such a crystal may hop as small polarons, which are left out.", "Coordinates of k are in the reciprocal axes of the conventional cell.", "The remaining notes are on the crystal's structure and ground state.", "The gap in r²SCAN+U may be too narrow, but a U on Mo or W can also open a gap in a crystal that is really a metal.", "The magnetic orders were compared without spin–orbit coupling, which is strong on W, and can change which is lowest.", "r²SCAN+U can choose the wrong magnetic order, or give one to a crystal that really has none."], "caution": "Some of these results are doubtful; see the notes after them.", "structure": {"cell": {"a": 8.617, "c": 20.95}, "sites": [["Mn", "3a", 0, 0, -0.0011], ["Mn", "3a", 0, 0, 0.4965], ["Fe", "3a", 0, 0, 0.1414], ["Fe", "3a", 0, 0, 0.3507], ["Fe", "3a", 0, 0, 0.6407], ["W", "3a", 0, 0, 0.8514], ["P", "9b", 0.0043, 0.711, 0.2452], ["P", "9b", 0.0373, 0.3694, 0.4107], ["O", "9b", 0.0056, 0.1958, 0.806], ["O", "9b", 0.0145, 0.8327, 0.9146], ["O", "9b", 0.0224, 0.1862, 0.4197], ["O", "9b", 0.1394, 0.6697, 0.8515], ["O", "9b", 0.14, 0.6739, 0.9726], ["O", "9b", 0.1424, 0.4692, 0.3526], ["O", "9b", 0.1675, 0.6854, 0.2405], ["O", "9b", 0.1672, 0.4815, 0.74]], "relaxed_in": "r²SCAN+U (U = 1.7 eV on Mn, 2.5 eV on Fe and 3 eV on W)", "starting_structure": "a calculated one from the Materials Project"}, "values": {"electron_mass_mₑ": 20, "electron_masses_by_direction_mₑ": {"in the ab plane": 24, "along c": 15}, "electron_density_of_states_mass_mₑ": 13, "effective_density_of_conduction_states_at_300_K_per_cm3": 1.2e+21, "conduction_bottom_at": "Γ", "distance_to_the_next_conduction_band_of_its_spin_eV": 0.0, "distance_to_the_conduction_bottom_of_the_other_spin_eV": 0.21, "hole_mass_mₑ": "over 50", "hole_masses_by_direction_mₑ": {"in the ab plane": "over 50", "along c": "over 50"}, "hole_density_of_states_mass_mₑ": 16, "effective_density_of_valence_states_at_300_K_per_cm3": 1.5e+21, "valence_top_at": "zone-boundary point k = (0, 0.5, 1)", "distance_to_the_next_valence_band_of_its_spin_eV": 0.38, "distance_to_the_valence_top_of_the_other_spin_eV": 0.86}, "ground_state": {"method": "r²SCAN+U", "program": "dft", "energy_above_hull_meV_per_atom": 15, "magnetic_order": "ferrimagnetic"}, "notes_on_the_results": {"notes": ["The conduction band comes within 0.02 eV of its bottom at the zone-boundary point k = (0, 0.5, 1) too.", "Two bands of one spin meet at the conduction bottom, to within 5 meV.", "Holes, whose edge lies at the zone-boundary point k = (0, 0.5, 1): 59 mₑ in the ab plane and 2200 along c, with a harmonic mean of 87. Their density-of-states mass, that of one band with both spins which would hold as many carriers as all their valleys do, is 15.6 mₑ. At the edge's own wavevector, the next band of its spin lies 0.48 eV lower. Among the states within 0.1 eV of the edge, that vertical distance falls to about 0.38 eV. The other spin's edge lies about 0.86 eV lower."], "on_the_method": {"known_error": "We have no test on magnets or on bands as narrow as its electrons' and holes', whose masses depend strongly on the functional and the U, and whose real carriers often hop as small polarons."}}, "run_times": {"this_property": ["r²SCAN+U single point with band energies, 5 runs (36 atoms, 98 k-points, spin-polarised): from 36 s (bands at 2 k-points) to 6.0 min (bands at 320 k-points) on 16 vCPUs (AMD EPYC), summing to 15 min.", "BoltzTraP2, band interpolation and Boltzmann transport (36 atoms, 14 bands, 134 irreducible k-points): 5 s on 4 vCPUs (AMD EPYC).", "Together these used 4.1 vCPU-hours."]}}